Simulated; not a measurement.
{"material": "amorphous Ge₅₀Se₃₀Te₂₀", "family": "selector and phase-change alloys", "design": {"base": "Ge", "second": "Te", "second_percent": 20, "third": "Se", "third_percent": 30, "fourth": null, "fourth_percent": 0}, "nominal_atomic_percent": {"Ge": 50.0, "Se": 30.0, "Te": 20.0}, "method": "One cell of this glass, which learned potentials quenched from the melt and DFT then relaxed. One cell's values scatter about the glass's. The melts were cooled under a load, which was chosen to bring six trial glasses near their measured densities. So fast a quench leaves more disorder than a real glass has, and the composition may really crystallise or unmix. VASP then calculated the cells in r²SCAN+rVV10 at one k-point, without spin. A cell counts as relaxed if no force is over 0.15 eV/Å. A learned potential proposes how the ions follow a strain or a field, and directions in which it slides are pinned. That can leave one cell's modulus a fifth too high. The moduli are Voigt's averages, an upper bound. Neighbours are counted within 0.4 Å of the sum of their covalent radii but not across four-membered rings, and their means are over the atoms. The mean bond length averages each kind of bond's median. The formation energy is from the elements' crystals and molecules, whose runs had their own cutoff and k-meshes, with no correction. The electrons' responses are plain r²SCAN's. The spectrum is of independent electrons on a finer mesh, with the empty bands raised by HSE06's shift. Tauc's line is fitted where α is 100,000 to 400,000 per cm. The index is at 1550 nm, from that spectrum alone. The index leaves out the defects' absorption, below the Tauc gap or under 0.25 eV in r²SCAN. A nearly gapless cell's index can be a fifth from the others'.", "check_against_measurements": {"summary": "Against measurements on chalcogenide films and glasses, this method's mean error, and its root-mean-square error in a change, were: density 3% low and 4% (32 cases, and 1 with no value); Young's modulus 14% low and 20% (32 cases); index 7% high and 11% (18 cases); dielectric constant κ 4% high and 24% (8 cases, and 2 with no value); Tauc gap 22% low and 29% (27 cases). Over amorphous materials of all sorts, they were 1% high and 2% for 50 bond lengths, and 1% high and 13% for 53 coordination numbers. Between like materials the Tauc gap did no better than predicting no change. There were too few cases to judge dielectric constant κ. No formation energy or thermal conductivity was compared.", "properties": {"density": {"bar": "met", "least_change_taken_as_resolved": "10%"}, "Young's modulus": {"bar": "missed, with an error in a change of 20%, against a bar of 13% and 44% for predicting no change", "least_change_taken_as_resolved": "22%"}, "refractive index": {"bar": "missed, with an error in a change of 11%, against a bar of 3.5% and 22% for predicting no change", "least_change_taken_as_resolved": "13%"}, "mean bond length": {"bar": "missed, with an error in a change of 2.7% among films, against a bar of 2% and 22% for predicting no change", "least_change_taken_as_resolved": "4%"}, "mean coordination number": {"bar": "missed, with an error in a change of 13% (15% among films), against a bar of 10% and 69% for predicting no change", "least_change_taken_as_resolved": "17%"}}, "failed": {"Tauc gap, between like materials": "an error in a change of 29%, against a bar of 9% and 24% for predicting no change"}}, "atoms_in_the_cell": {"Ge": 50, "Se": 30, "Te": 20}, "density_g_per_cm3": 5.104, "youngs_modulus_gpa": 28.348, "mean_coordination": 2.98, "mean_bond_length_angstrom": 2.568, "formation_energy_ev_per_atom": -0.035, "refractive_index": 4.277, "tauc_gap_ev": 0.526, "bulk_modulus_gpa": 20.247, "shear_modulus_gpa": 11.19, "hse06_gap_between_levels_at_gamma_ev": 0.586, "failures": ["It gave no response to a field. The electrons didn't reach self-consistency."], "structure_from_the_learned_potential": {"cubic_cell_side_angstrom": 14.04, "positions_angstrom": {"Ge": [[2.942, 9.117, 13.743], [12.64, 6.047, 7.43], [4.591, 9.243, 8.018], [4.415, 4.776, 4.093], [12.56, 2.741, 1.126], [12.17, 2.352, 8.672], [5.018, 7.114, 4.834], [9.874, 9.514, 10.489], [0.911, 7.735, 2.928], [0.324, 2.976, 12.14], [11.637, 9.012, 2.815], [6.833, 0.302, 7.754], [7.976, 5.482, 3.792], [9.392, 0.159, 3.976], [2.57, 9.059, 9.487], [6.438, 13.174, 11.592], [13.964, 11.962, 10.129], [6.053, 10.449, 6.318], [6.336, 12.004, 0.98], [10.653, 7.807, 6.714], [2.742, 2.372, 12.069], [3.759, 10.917, 3.374], [13.459, 12.695, 7.437], [2.917, 13.79, 9.964], [9.572, 5.275, 0.546], [0.455, 11.473, 4.303], [8.83, 0.394, 9.322], [8.642, 8.926, 3.048], [1.631, 3.408, 7.937], [7.059, 8.533, 5.062], [2.956, 4.953, 0.688], [8.204, 7.58, 7.082], [10.564, 1.463, 12.472], [7.77, 12.097, 6.992], [1.82, 12.204, 2.293], [14.04, 1.275, 4.877], [13.466, 8.399, 11.143], [5.674, 7.902, 11.936], [7.973, 8.149, 9.454], [9.728, 11.176, 8.373], [13.534, 3.954, 5.007], [8.263, 1.86, 13.639], [5.903, 4.468, 8.068], [1.459, 7.491, 12.525], [9.25, 6.942, 12.507], [3.027, 13.535, 6.506], [5.87, 1.778, 4.597], [12.253, 4.514, 2.875], [7.977, 0.478, 1.774], [0.042, 13.745, 13.858]], "Se": [[7.589, 4.131, 13.689], [6.065, 9.564, 9.939], [4.525, 3.396, 6.147], [5.229, 12.867, 9.572], [11.345, 10.111, 6.95], [7.368, 6.225, 10.836], [4.308, 3.406, 13.56], [2.376, 4.235, 2.956], [10.849, 13.321, 8.495], [0.361, 6.108, 5.731], [1.532, 11.498, 6.537], [0.881, 5.32, 13.521], [3.023, 0.047, 12.449], [5.554, 0.008, 1.817], [6.392, 1.415, 12.149], [7.823, 6.964, 1.689], [5.473, 11.454, 12.904], [10.4, 7.407, 4.313], [8.626, 11.969, 4.774], [8.746, 12.833, 11.169], [5.645, 10.043, 2.164], [11.581, 3.864, 6.529], [4.881, 12.201, 5.114], [13.563, 9.19, 4.526], [0.472, 1.067, 7.314], [8.781, 9.313, 12.681], [11.583, 3.664, 13.154], [6.193, 3.735, 2.884], [0.779, 2.031, 0.622], [8.657, 12.334, 0.898]], "Te": [[13.783, 4.39, 9.696], [2.989, 8.772, 4.733], [12.448, 6.779, 1.453], [9.658, 2.764, 10.077], [2.241, 10.933, 11.272], [0.787, 9.797, 1.124], [11.612, 0.321, 1.141], [2.468, 0.564, 4.094], [3.63, 2.478, 9.573], [3.279, 6.77, 10.713], [0.142, 8.729, 8.615], [12.433, 12.967, 4.78], [4.341, 6.656, 7.366], [8.277, 5.009, 6.953], [12.4, 10.694, 11.898], [9.793, 3.618, 2.935], [13.319, 0.409, 11.255], [4.26, 7.111, 1.04], [11.205, 7.061, 10.51], [8.31, 1.76, 5.821]]}}, "structure_relaxed_by_dft": {"cubic_cell_side_angstrom": 14.065, "positions_angstrom": {"Ge": [[3.025, 9.034, 13.71], [12.655, 6.12, 7.58], [4.568, 9.181, 7.984], [4.532, 4.726, 4.049], [12.603, 2.987, 1.29], [12.285, 2.395, 8.557], [5.071, 7.071, 4.838], [9.73, 9.411, 10.399], [0.89, 7.802, 2.672], [0.169, 2.937, 12.233], [11.654, 9.347, 2.756], [6.832, 0.348, 7.761], [7.921, 5.546, 3.76], [9.421, 0.084, 4.036], [2.587, 9.022, 9.523], [6.433, 13.132, 11.544], [13.981, 11.549, 10.075], [6.09, 10.464, 6.381], [6.368, 12.0, 0.952], [10.772, 7.851, 6.591], [2.621, 2.363, 11.989], [3.77, 10.897, 3.397], [13.444, 12.623, 7.368], [2.863, 13.688, 9.893], [9.614, 5.273, 0.613], [0.542, 11.457, 4.296], [8.85, 0.382, 9.321], [8.465, 8.977, 2.948], [1.655, 3.265, 7.854], [7.049, 8.584, 5.054], [2.955, 4.842, 0.679], [8.305, 7.652, 6.994], [10.554, 1.781, 12.362], [7.818, 12.136, 7.071], [1.933, 12.315, 2.336], [0.062, 1.359, 4.857], [13.357, 8.28, 11.364], [5.585, 7.888, 11.969], [7.877, 8.097, 9.371], [9.793, 11.191, 8.411], [13.761, 4.222, 5.014], [8.271, 1.739, 13.652], [5.99, 4.488, 8.094], [1.401, 7.398, 12.641], [9.178, 6.953, 12.568], [3.11, 13.467, 6.547], [6.084, 1.73, 4.651], [12.329, 4.977, 2.904], [7.975, 0.488, 1.821], [13.822, 13.847, 0.195]], "Se": [[7.741, 4.046, 13.619], [6.023, 9.543, 9.934], [4.621, 3.382, 6.092], [5.231, 12.866, 9.518], [11.432, 10.19, 6.953], [7.257, 6.226, 10.802], [4.244, 3.287, 13.539], [2.464, 4.136, 2.97], [10.921, 13.324, 8.606], [0.52, 6.274, 6.044], [1.578, 11.438, 6.54], [0.827, 5.266, 13.679], [2.853, 0.002, 12.355], [5.537, 14.043, 1.705], [6.428, 1.359, 12.103], [7.709, 6.961, 1.666], [5.51, 11.425, 12.899], [10.415, 7.655, 4.153], [8.709, 11.948, 4.855], [8.748, 12.8, 11.119], [5.576, 10.024, 2.052], [11.74, 3.929, 6.511], [4.936, 12.191, 5.128], [13.616, 9.201, 4.404], [0.426, 0.97, 7.36], [8.79, 9.366, 12.635], [11.538, 3.85, 13.287], [6.33, 3.632, 2.867], [0.732, 2.062, 0.772], [8.691, 12.344, 0.991]], "Te": [[13.982, 4.229, 9.735], [2.992, 8.672, 4.635], [12.38, 7.225, 1.194], [9.678, 2.827, 10.052], [2.345, 10.934, 11.244], [0.936, 9.986, 1.041], [11.544, 0.624, 1.537], [2.553, 0.551, 4.181], [3.631, 2.426, 9.516], [3.207, 6.689, 10.729], [0.065, 8.891, 8.806], [12.581, 13.038, 4.763], [4.315, 6.57, 7.351], [8.355, 5.069, 6.956], [12.389, 10.62, 12.032], [9.908, 3.797, 3.044], [12.781, 0.332, 11.707], [4.274, 6.993, 1.009], [11.134, 7.004, 10.514], [8.523, 1.761, 5.967]]}}, "run_times": ["melt and quench on a learned NEP in LAMMPS, and an anneal on PET-MAD-S 1.6, 6 runs (100 atoms): 834 to 2,490 s each on 4 vCPUs (AMD EPYC, Intel Xeon).", "r²SCAN+rVV10 relaxation in VASP, 6 runs (100 atoms): 626 to 1,611 s each on 16 vCPUs (AMD EPYC, Intel Xeon).", "r²SCAN response to a field in VASP, with no result: 5,858 s on 16 vCPUs (AMD EPYC).", "r²SCAN+rVV10 elastic constants in VASP, 6 runs (100 atoms): 623 to 1,196 s each on 16 vCPUs (AMD EPYC, Intel Xeon).", "HSE06 levels in VASP, 4 runs (100 atoms): 124 to 260 s each on 16 vCPUs (AMD EPYC, Intel Xeon).", "r²SCAN optical spectrum in VASP, 4 runs (100 atoms): 311 to 820 s each on 16 vCPUs (AMD EPYC, Intel Xeon).", "r²SCAN response to a field in VASP, 3 runs (100 atoms): 1,450 to 3,812 s each on 16 vCPUs (AMD EPYC, Intel Xeon).", "r²SCAN+rVV10 force constants in VASP, 3 runs (100 atoms): 392 to 765 s each on 16 vCPUs (AMD EPYC, Intel Xeon)."]}